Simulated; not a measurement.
{"formula": "SrGe(PO4)2", "space_group": "C2/m", "property": "band gap under pressure", "method": {"name": "r²SCAN, from cells of slightly less and more volume with the shape and atoms relaxed, at 0 K", "program": "dft", "known_error": "In our tests of r²SCAN on nine mostly stiff crystals without moments, the gap's dE/d ln V was on average 1.0 eV from the measured one and its dE/dP 7 meV per GPa, though a soft crystal's error per GPa can be many times that."}, "notes": ["The remaining notes are on the crystal's structure and ground state.", "A measured crystal that otherwise matches it is reported with a distortion to a lower symmetry, which the calculated one lacks.", "The gap in r²SCAN is typically 20 to 30% too narrow, by our tests."], "caution": "Some of these results are doubtful; see the notes after them.", "values": {"gap_slope_with_pressure_meV_per_GPa": 76.8, "gap_slope_with_log_volume_eV": -5.86, "least_direct_gap_slope_with_log_volume_eV": null, "hydrostatic_bulk_modulus_GPa": 76.3}, "structure": {"cell": {"a": 7.849, "b": 5.091, "c": 7.349, "beta": 94.32}, "sites": [["Sr", "2a", 0, 0, 0], ["Ge", "2c", 0, 0, 0.5], ["P", "4i", 0.3681, 0, 0.7068], ["O", "4i", 0.2319, 0, 0.5476], ["O", "4i", 0.3089, 0, 0.8971], ["O", "8j", 0.0181, 0.252, 0.3131]], "relaxed_in": "r²SCAN", "starting_structure": "a calculated one from the Materials Project"}, "ground_state": {"method": "r²SCAN", "program": "dft", "energy_above_hull_meV_per_atom": 0, "band_gap_eV": 5.26, "magnetic_order": "none"}, "notes_on_the_results": {"notes": ["With 2% less and more volume (steps of 0.02 in ln V), and the shape and atoms relaxed, the pressure changes by +1.60 and −1.46 GPa, which is a bulk modulus of 76.3 GPa. Each 1% of volume changes a by 0.47%, b by 0.08% and c by 0.42%, and the angles too.", "The r²SCAN gap changes by +118 meV when squeezed and by −117 meV when stretched, so dE/d ln V is −5.86 eV and dE/dP is 76.8 meV per GPa.", "The least direct gap changes by +71 meV when squeezed and by −116 meV when stretched. Those make no single slope. The squeezed side alone gives a dE/d ln V of −3.54 eV and the stretched side −5.80, and neither counts as a result."]}, "run_times": {"this_property": ["r²SCAN relaxation in a fixed cell, 7 runs (12 atoms, 288 k-points): from 7 s (2 steps) to 55 s (7 steps) on 16 vCPUs (AMD EPYC), summing to 3.1 min.", "r²SCAN single point with band energies, 3 runs (12 atoms, 64 k-points, bands at 42 k-points): 8 s each on 4 vCPUs (AMD EPYC), summing to 24 s.", "Together these used 52 vCPU-minutes."]}}